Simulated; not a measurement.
{"series": "dissociative adsorption, as the cover of the other sites changes (reaction: Ga(C₂H₅)₃(g) → Ga(C₂H₅)₂* + C₂H₅*; crystal: Si; face: (001)-2×1; at the two atoms of one dimer (bare Si and bare Si))", "what_changes": "the cover of the other sites", "about": "These values are gathered from the members' own records, and the series may have further members that aren't given here. A pair of members is compared in the methods that have both. The methods disagree on it if two put it in opposite orders, each by more than any stated margin, and it's otherwise too close to tell if one is within that margin. Signs are counted likewise. A percentage is null where the mean size is within the margin. Agreement between methods doesn't show that they're right.", "quantities": [{"quantity": "the reaction energy, in eV", "methods_and_checks": ["Plane-wave PAW DFT on slabs in the DFT code, with no zero-point terms. A learned potential proposed the structures, r²SCAN+rVV10 converged them, and any other method is a single point on those. This sort of step missed our check against measurements. Against 3 measured activation energies of hydrides' and HCl's sticking on Si(001) and Ge(001), with zero-point terms added and the lowest of our mechanisms for each, r²SCAN+rVV10 was off by 0.33 eV on average (98% of their mean size), and too low in each. On the same structures the error was 0.26 eV (77%) in HSE06-D3(BJ), 0.21 eV (62%) in rev-vdW-DF2, 0.19 eV (57%) in RPBE. An apparent activation energy of sticking is only a rough measure of the saddle's energy from the gas. RPBE has no dispersion term, so can put a state that dispersion binds, as it does a large adsorbed molecule, far too high. The methods' agreement is therefore also counted without it. A value “on a cluster” is a hybrid's on the slab, corrected to the named method on a cluster that is cut from it, and so isn't independent of that hybrid's."], "members": [{"member": "Cl", "r²SCAN+rVV10": -3.26, "HSE06-D3(BJ)": -3.34, "rev-vdW-DF2": -2.98, "RPBE": -1.5}, {"member": "H", "r²SCAN+rVV10": -3.16, "HSE06-D3(BJ)": -3.33, "rev-vdW-DF2": -2.94, "RPBE": -1.8, "ωB97M-V on a cluster": -3.25}], "agreement": {"margin": 0.03, "all methods but RPBE and ωB97M-V on a cluster": {"on_each_member's_sign": {"agree": 2, "disagree": 0}, "on_each_pair's_order": {"agree": 0, "disagree": 0, "too_close_to_tell": 1}}, "all methods": {"on_each_member's_sign": {"agree": 2, "disagree": 0}, "on_each_pair's_order": {"agree": 0, "disagree": 1}}, "HSE06-D3(BJ) against r²SCAN+rVV10": {"on_each_member's_sign": {"agree": 2, "disagree": 0}, "on_each_pair's_order": {"agree": 0, "disagree": 0, "too_close_to_tell": 1}, "mean_difference": -0.125, "mean_absolute_difference_as_percent_of_the_mean_size": 3.9, "mean_absolute_difference_in_changes_between_members_as_percent_of_their_mean_size": 90.0}, "rev-vdW-DF2 against r²SCAN+rVV10": {"on_each_member's_sign": {"agree": 2, "disagree": 0}, "on_each_pair's_order": {"agree": 1, "disagree": 0}, "mean_difference": 0.25, "mean_absolute_difference_as_percent_of_the_mean_size": 7.8, "mean_absolute_difference_in_changes_between_members_as_percent_of_their_mean_size": 60.0}, "RPBE against r²SCAN+rVV10": {"on_each_member's_sign": {"agree": 2, "disagree": 0}, "on_each_pair's_order": {"agree": 0, "disagree": 1}, "mean_difference": 1.56, "mean_absolute_difference_as_percent_of_the_mean_size": 48.6, "mean_absolute_difference_in_changes_between_members_as_percent_of_their_mean_size": 400.0}}}]}